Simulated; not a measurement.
{"series": "on bare Ta(110): CoCp(CO)₂ loses one CO after another, the first as it arrives from the gas", "what_changes": "the number of ligands already lost", "about": "These values are gathered from the members' own records, and the series may have further members that aren't given here. A pair of members is compared in the methods that have both. The methods disagree on it if two put it in opposite orders, each by more than any stated margin, and it's otherwise too close to tell if one is within that margin. Signs are counted likewise. A percentage is null where the mean size is within the margin. Agreement between methods doesn't show that they're right.", "quantities": [{"quantity": "the barrier from the lowest earlier minimum on the surface to the saddle, in eV", "methods_and_checks": [{"for": ["0"], "about": "Plane-wave PAW DFT on slabs in the DFT code, with no zero-point terms. A learned potential proposed the structures, r²SCAN+rVV10 converged them, and any other method is a single point on those. This sort of step missed our check against measurements. Against 10 barriers from the gas to the dissociation of H₂, CH₄ and NH₃ on elemental metals, derived from experiments, r²SCAN+rVV10 was off by 0.34 eV on average (55% of their mean size), and too low in 9. Of 24 differences over 0.3 eV between those cases, r²SCAN+rVV10 had the right sign in 24, and was off by 0.26 eV (35%) on average. Most of the references are for a rigid face, where ours relaxes. That of H₂ on Ru is on the way in from the gas, where ours is a later saddle. No precursor was checked. RPBE has no dispersion term, so can put a state that dispersion binds, as it does a large adsorbed molecule, far too high. The methods' agreement is therefore also counted without it."}, {"for": ["1"], "about": "Plane-wave PAW DFT on slabs in the DFT code, with no zero-point terms. A learned potential proposed the structures, r²SCAN+rVV10 converged them, and any other method is a single point on those. This sort of step hasn't been checked against measurements. Where 17 of our saddles' energies from the gas were set against experiments, mostly for small molecules on silicon and metals, r²SCAN+rVV10 was off by 0.38 eV on average (70% of their mean size), and too low in 16. On the same structures the error was 0.30 eV (55%) in rev-vdW-DF2, 0.28 eV (51%) in RPBE. RPBE has no dispersion term, so can put a state that dispersion binds, as it does a large adsorbed molecule, far too high. The methods' agreement is therefore also counted without it."}], "members": [{"member": "0", "note": "Its own record lists a doubt.", "r²SCAN+rVV10": 0.42, "rev-vdW-DF2": 0.37, "RPBE": 0.29}, {"member": "1", "note": "Its own record lists a doubt. Its saddle is very loose, or another motion's.", "r²SCAN+rVV10": 0.9, "rev-vdW-DF2": 0.91, "RPBE": 0.85}], "agreement": {"margin": 0.03, "all methods but RPBE": {"on_each_member's_sign": {"agree": 2, "disagree": 0}, "on_each_pair's_order": {"agree": 1, "disagree": 0}}, "all methods": {"on_each_member's_sign": {"agree": 2, "disagree": 0}, "on_each_pair's_order": {"agree": 1, "disagree": 0}}, "rev-vdW-DF2 against r²SCAN+rVV10": {"on_each_member's_sign": {"agree": 2, "disagree": 0}, "on_each_pair's_order": {"agree": 1, "disagree": 0}, "mean_difference": -0.02, "mean_absolute_difference_as_percent_of_the_mean_size": 4.5, "mean_absolute_difference_in_changes_between_members_as_percent_of_their_mean_size": 12.5}, "RPBE against r²SCAN+rVV10": {"on_each_member's_sign": {"agree": 2, "disagree": 0}, "on_each_pair's_order": {"agree": 1, "disagree": 0}, "mean_difference": -0.09, "mean_absolute_difference_as_percent_of_the_mean_size": 13.6, "mean_absolute_difference_in_changes_between_members_as_percent_of_their_mean_size": 16.7}}}, {"quantity": "the largest rise on the whole way from the reactants to the products, any desorption included, in eV", "methods_and_checks": [{"for": ["0"], "about": "Plane-wave PAW DFT on slabs in the DFT code, with no zero-point terms. A learned potential proposed the structures, r²SCAN+rVV10 converged them, and any other method is a single point on those. This sort of step missed our check against measurements. Against 10 barriers from the gas to the dissociation of H₂, CH₄ and NH₃ on elemental metals, derived from experiments, r²SCAN+rVV10 was off by 0.34 eV on average (55% of their mean size), and too low in 9. Of 24 differences over 0.3 eV between those cases, r²SCAN+rVV10 had the right sign in 24, and was off by 0.26 eV (35%) on average. Most of the references are for a rigid face, where ours relaxes. That of H₂ on Ru is on the way in from the gas, where ours is a later saddle. No precursor was checked. RPBE has no dispersion term, so can put a state that dispersion binds, as it does a large adsorbed molecule, far too high. The methods' agreement is therefore also counted without it."}, {"for": ["1"], "about": "Plane-wave PAW DFT on slabs in the DFT code, with no zero-point terms. A learned potential proposed the structures, r²SCAN+rVV10 converged them, and any other method is a single point on those. This sort of step hasn't been checked against measurements. Where 17 of our saddles' energies from the gas were set against experiments, mostly for small molecules on silicon and metals, r²SCAN+rVV10 was off by 0.38 eV on average (70% of their mean size), and too low in 16. On the same structures the error was 0.30 eV (55%) in rev-vdW-DF2, 0.28 eV (51%) in RPBE. RPBE has no dispersion term, so can put a state that dispersion binds, as it does a large adsorbed molecule, far too high. The methods' agreement is therefore also counted without it."}], "members": [{"member": "0", "note": "Its own record lists a doubt.", "r²SCAN+rVV10": 0.42, "rev-vdW-DF2": 0.37, "RPBE": 0.29}, {"member": "1", "note": "Its own record lists a doubt. Its saddle is very loose, or another motion's.", "r²SCAN+rVV10": 0.9, "rev-vdW-DF2": 0.91, "RPBE": 0.85}], "agreement": {"margin": 0.03, "all methods but RPBE": {"on_each_member's_sign": {"agree": 2, "disagree": 0}, "on_each_pair's_order": {"agree": 1, "disagree": 0}}, "all methods": {"on_each_member's_sign": {"agree": 2, "disagree": 0}, "on_each_pair's_order": {"agree": 1, "disagree": 0}}, "rev-vdW-DF2 against r²SCAN+rVV10": {"on_each_member's_sign": {"agree": 2, "disagree": 0}, "on_each_pair's_order": {"agree": 1, "disagree": 0}, "mean_difference": -0.02, "mean_absolute_difference_as_percent_of_the_mean_size": 4.5, "mean_absolute_difference_in_changes_between_members_as_percent_of_their_mean_size": 12.5}, "RPBE against r²SCAN+rVV10": {"on_each_member's_sign": {"agree": 2, "disagree": 0}, "on_each_pair's_order": {"agree": 1, "disagree": 0}, "mean_difference": -0.09, "mean_absolute_difference_as_percent_of_the_mean_size": 13.6, "mean_absolute_difference_in_changes_between_members_as_percent_of_their_mean_size": 16.7}}}, {"quantity": "the reaction energy, in eV", "methods_and_checks": [{"for": ["0"], "about": "Plane-wave PAW DFT on slabs in the DFT code, with no zero-point terms. A learned potential proposed the structures, r²SCAN+rVV10 converged them, and any other method is a single point on those. This sort of step missed our check against measurements. Against 10 barriers from the gas to the dissociation of H₂, CH₄ and NH₃ on elemental metals, derived from experiments, r²SCAN+rVV10 was off by 0.34 eV on average (55% of their mean size), and too low in 9. Of 24 differences over 0.3 eV between those cases, r²SCAN+rVV10 had the right sign in 24, and was off by 0.26 eV (35%) on average. Most of the references are for a rigid face, where ours relaxes. That of H₂ on Ru is on the way in from the gas, where ours is a later saddle. No precursor was checked. RPBE has no dispersion term, so can put a state that dispersion binds, as it does a large adsorbed molecule, far too high. The methods' agreement is therefore also counted without it."}, {"for": ["1"], "about": "Plane-wave PAW DFT on slabs in the DFT code, with no zero-point terms. A learned potential proposed the structures, r²SCAN+rVV10 converged them, and any other method is a single point on those. This sort of step hasn't been checked against measurements. Where 17 of our saddles' energies from the gas were set against experiments, mostly for small molecules on silicon and metals, r²SCAN+rVV10 was off by 0.38 eV on average (70% of their mean size), and too low in 16. On the same structures the error was 0.30 eV (55%) in rev-vdW-DF2, 0.28 eV (51%) in RPBE. RPBE has no dispersion term, so can put a state that dispersion binds, as it does a large adsorbed molecule, far too high. The methods' agreement is therefore also counted without it."}], "members": [{"member": "0", "note": "Its own record lists a doubt.", "r²SCAN+rVV10": -6.99, "rev-vdW-DF2": -5.95, "RPBE": -3.94}, {"member": "1", "note": "Its own record lists a doubt.", "r²SCAN+rVV10": -0.13, "rev-vdW-DF2": -0.08, "RPBE": -0.19}], "agreement": {"margin": 0.03, "all methods but RPBE": {"on_each_member's_sign": {"agree": 2, "disagree": 0}, "on_each_pair's_order": {"agree": 1, "disagree": 0}}, "all methods": {"on_each_member's_sign": {"agree": 2, "disagree": 0}, "on_each_pair's_order": {"agree": 1, "disagree": 0}}, "rev-vdW-DF2 against r²SCAN+rVV10": {"on_each_member's_sign": {"agree": 2, "disagree": 0}, "on_each_pair's_order": {"agree": 1, "disagree": 0}, "mean_difference": 0.545, "mean_absolute_difference_as_percent_of_the_mean_size": 15.3, "mean_absolute_difference_in_changes_between_members_as_percent_of_their_mean_size": 14.4}, "RPBE against r²SCAN+rVV10": {"on_each_member's_sign": {"agree": 2, "disagree": 0}, "on_each_pair's_order": {"agree": 1, "disagree": 0}, "mean_difference": 1.5, "mean_absolute_difference_as_percent_of_the_mean_size": 43.7, "mean_absolute_difference_in_changes_between_members_as_percent_of_their_mean_size": 45.3}}}]}